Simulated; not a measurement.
{"formula": "Li2Tl(CO3)(PO4)", "space_group": "P2_1/m", "property": "relaxed structure and formation energy", "method": {"name": "r²SCAN", "program": "dft", "known_error": "On oxides and halides in our tests, it missed measured formation enthalpies by 0.07 eV per atom and volumes by 1% on average. Its competing phases and elements may have used any of our builds. Put on one zero, their energies agreed within 0.13 meV per atom in nine of ten, but about one magnetic run in fifty ended in another state."}, "notes": ["The values with spin–orbit coupling rest on a further run, with no atom moved. All the others leave it out.", "The hull is built from a list of measured and predicted phases of these elements, in the same method. Most of those were relaxed by a learned potential and then loosely by DFT, which in a few left the potential's cell as it was.", "Without spin–orbit coupling, which lowers free atoms of Tl, Pb, Bi and Po, the cohesive energy is too high.", "A label such as O1 counts that element's sites, in the structure's order.", "Our list of phases has no other structure of this formula, so none was compared.", "The gap in r²SCAN is typically 20 to 30% too narrow, by our tests."], "structure": {"cell": {"a": 4.814, "b": 6.515, "c": 9.338, "beta": 96.92}, "sites": [["Li", "4f", 0.2146, -0.0067, 0.3319], ["Tl", "2e", 0.2524, 0.25, 0.8763], ["C", "2e", 0.2581, 0.25, 0.5717], ["P", "2e", 0.7619, 0.25, 0.1094], ["O", "2e", 0.0094, 0.25, 0.606], ["O", "2e", 0.3149, 0.25, 0.4427], ["O", "2e", 0.437, 0.25, 0.1015], ["O", "2e", 0.469, 0.25, 0.6775], ["O", "2e", 0.8208, 0.25, 0.9509], ["O", "4f", 0.1159, 0.5618, 0.8064]], "relaxed_in": "r²SCAN", "before_relaxation": {"source": "a calculated one from the Materials Project", "space_group": "P2_1/m", "cell": {"a": 5.08, "b": 6.712, "c": 9.002, "beta": 92.78}, "sites": [["Li", "4f", 0.2062, 0.0043, 0.2971], ["Tl", "2e", 0.2469, 0.25, 0.8658], ["C", "2e", 0.2599, 0.25, 0.5599], ["P", "2e", 0.7361, 0.25, 0.0901], ["O", "2e", 0.029, 0.25, 0.6179], ["O", "2e", 0.2909, 0.25, 0.4201], ["O", "2e", 0.4266, 0.25, 0.0949], ["O", "2e", 0.4702, 0.25, 0.6547], ["O", "2e", 0.7984, 0.25, 0.9223], ["O", "4f", 0.1441, 0.5678, 0.8263]]}}, "values": {"formation_energy_eV_per_atom": -1.861, "energy_above_hull_meV_per_atom": 56, "cohesive_energy_eV_per_atom": 4.87, "band_gap_eV": 2.14, "gap_is_direct": false, "least_direct_gap_eV": 2.3, "density_g_per_cm3": 4.26, "volume_Å3_per_atom": 12.11, "magnetic_order": "none", "formation_energy_with_spin_orbit_eV_per_atom": -1.853, "band_gap_with_spin_orbit_eV": 2.15, "least_direct_gap_with_spin_orbit_eV": 2.32, "dimensions_of_bonding": 3, "is_polar": false, "nearest_neighbours_Å": {"C–O": 1.27, "P–O": 1.54, "Li–O": 1.98, "Tl–O": 2.18}, "neighbours": {"Li": "4 O at 1.98 to 2.21 Å [LiO₄, with angles of 81 to 130°]", "Tl": "7 O (5 at 2.18 to 2.27 and 2 at 2.65 to 2.74 Å)", "C": "3 O (1 at 1.27, 1 at 1.28 and 1 at 1.33 Å)", "P": "4 O (3 at 1.54 and 1 at 1.56 Å)", "O1": "1 C at 1.28 Å, 2 Li at 2.04 Å and 1 Tl at 2.65 Å", "O2": "1 C at 1.27 Å and 2 Li at 1.99 Å", "O3": "1 P at 1.56 Å and 1 Tl at 2.18 Å (P–O–Tl 110°)", "O4": "1 C at 1.33 Å, 2 Li at 2.21 Å and 1 Tl at 2.24 Å", "O5": "1 P at 1.54 Å and 2 Tl at 2.27 and 2.74 Å", "O6": "1 P at 1.54 Å, 1 Li at 1.98 Å and 1 Tl at 2.21 Å"}, "shortest_distances_of_other_pairs_Å": {"Tl–C": 2.85, "Li–Li": 3.17, "Li–Tl": 3.21}, "lowest_mixture_of_other_formulas": [{"formula": "LiTl(CO3)2", "space_group": "R-3", "share_of_atoms": 0.417, "formation_energy_eV_per_atom": -1.473, "structure_is_from": "Alexandria"}, {"formula": "Li3PO4", "space_group": "Pmn2_1", "share_of_atoms": 0.333, "formation_energy_eV_per_atom": -2.588, "structure_is_from": "the Materials Project"}, {"formula": "TlPO4", "space_group": "Cmcm", "share_of_atoms": 0.25, "formation_energy_eV_per_atom": -1.764, "structure_is_from": "the Materials Project"}], "energy_above_that_mixture_meV_per_atom": 56}, "notes_on_the_results": {"notes": ["DFT reaches this structure both by itself and after a learned potential has taken the relaxation's first steps. No distortion of lower symmetry was looked for, except any that an order of spins or orbitals brings, so the crystal may be unstable against one.", "Through its 4 O, Li shares edges with 1 Li and 1 Tl, and corners with 1 Li (Li–O–Li 114°), 1 Tl, 3 C and 1 P. Through its 7 O, Tl shares edges with 2 Li, 1 C and 1 P, and corners with 2 Li, 2 Tl and 3 P. Through its 3 O, C shares an edge with 1 Tl, and corners with 6 Li. Through its 4 O, P shares an edge with 1 Tl, and corners with 2 Li and 3 Tl.", "The formation energy is relative to bcc Li, hcp Tl, graphite, black P (measured enthalpies usually start from red P or else from white P, which lies higher) and O₂ molecules.", "No moments survive from a start with parallel spins.", "The band gap is indirect, from the zone-boundary point k = (0.5, 0, −0.5) to Γ. The least direct gap lies at Γ. Here k is in the reciprocal axes of the conventional cell."]}, "run_times": {"relaxation_and_ground_state": ["The learned potential PET-MAD, first guess at the structure, which DFT may not use (24 atoms): 19 s on 4 vCPUs (AMD EPYC).", "r²SCAN single point, 4 runs (24 atoms): from 9 s (24 k-points) to 29 s (36 k-points, spin-polarised) on 4 vCPUs (Intel Xeon 6975P-C), summing to 81 s.", "r²SCAN relaxation, 3 runs (24 atoms): from 7 s (24 k-points, 2 steps) to 25 s (36 k-points, 9 steps) on 4 vCPUs (Intel Xeon 6975P-C), summing to 56 s.", "r²SCAN single point with band energies, 2 runs (24 atoms, 30 k-points): 12 s (bands at 27 k-points) and 54 s (bands at 94 k-points) on 4 vCPUs.", "r²SCAN+SOC single point with band energies (24 atoms, 24 k-points, bands at 13 k-points): 3 s on one H100 GPU.", "Together these used 15 vCPU-minutes and 3 s of an H100."]}}